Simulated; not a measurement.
{"material": "amorphous Bi₆₈Pb₃₂ oxide", "nominal_atomic_percent": {"Bi": 29.06, "O": 57.26, "Pb": 13.68}, "how_its_cells_were_made": "The learned potential PET-MAD-S 1.6 cooled 6 melts of about 102 atoms (starting temperature 4000 to 4400 K) at 88 to 97 K/ps, with its pressure corrected to DFT's, to 45% of their starting temperature, and then to 300 K in a few ps. VASP, in r²SCAN+rVV10 without spin, then relaxed each glass's atoms and volume at 0 K. Springs kept the hot anions from pairing. So fast a quench leaves more disorder than a real glass has, and the composition may really crystallise or unmix.", "cell": "Number 1 of 6. One cell's values scatter about the glass's.", "atoms_in_the_cell": {"Bi": 30, "O": 59, "Pb": 14}, "structure": {"method": "A learned potential's quench, last relaxed in r²SCAN+rVV10 by our DFT code.", "cubic_cell_side_angstrom": 12.687, "positions_angstrom": {"Bi": [[0.95, 2.29, 8.76], [10.58, 8.83, 0.62], [7.97, 12.65, 3.95], [0.63, 3.11, 12.46], [8.45, 6.66, 11.72], [2.05, 2.01, 5.2], [10.7, 10.04, 4.17], [10.14, 8.28, 9.2], [8.35, 10.88, 7.07], [2.89, 0.82, 1.79], [4.35, 9.97, 0.76], [2.35, 7.01, 0.69], [6.21, 3.87, 12.41], [6.57, 0.47, 0.75], [4.67, 11.78, 4.37], [7.64, 10.12, 11.06], [11.66, 0.27, 5.96], [5.71, 3.15, 3.1], [1.95, 4.27, 2.71], [2.46, 11.51, 7.13], [10.33, 4.36, 8.56], [9.66, 2.98, 11.63], [4.22, 12.02, 10.24], [7.27, 9.46, 2.6], [1.23, 12.09, 11.82], [7.69, 6.05, 2.6], [12.1, 6.81, 2.94], [7.12, 6.48, 8.44], [7.89, 0.82, 9.55], [5.6, 1.53, 6.88]], "O": [[2.46, 9.05, 1.3], [4.48, 11.59, 8.02], [11.05, 1.51, 12.14], [12.1, 11.63, 4.22], [8.35, 12.39, 11.25], [12.25, 9.05, 9.24], [2.16, 4.45, 0.65], [6.49, 10.5, 4.24], [12.29, 3.56, 7.8], [2.07, 9.44, 7.82], [8.53, 8.59, 0.21], [8.62, 5.6, 9.69], [1.85, 6.46, 9.02], [2.46, 0.39, 3.85], [6.92, 0.22, 5.88], [2.79, 6.38, 2.63], [9.48, 2.2, 9.69], [5.39, 8.48, 2.17], [3.24, 10.49, 5.31], [9.59, 11.75, 5.32], [6.67, 10.99, 1.18], [12.4, 8.79, 3.33], [2.18, 12.02, 9.76], [3.59, 3.1, 3.24], [1.16, 12.2, 1.48], [12.56, 11.31, 7.1], [10.29, 7.24, 2.02], [3.88, 11.26, 2.37], [7.24, 2.39, 11.42], [6.06, 3.06, 5.53], [3.81, 0.97, 6.08], [1.07, 1.11, 6.89], [5.67, 5.46, 2.85], [8.8, 1.91, 4.06], [1.73, 1.43, 11.88], [1.15, 2.26, 1.9], [9.7, 9.97, 10.51], [8.59, 0.92, 1.28], [8.08, 5.47, 6.82], [4.45, 9.95, 10.32], [8.1, 8.08, 7.52], [11.62, 6.13, 8.55], [7.08, 10.75, 9.04], [2.39, 3.64, 8.02], [10.43, 7.23, 11.45], [12.64, 1.59, 4.48], [1.3, 3.99, 10.56], [7.63, 3.95, 1.3], [11.1, 4.21, 10.54], [5.19, 2.58, 0.91], [7.28, 7.36, 4.29], [9.99, 10.38, 2.25], [9.24, 12.45, 8.22], [0.29, 6.89, 1.04], [6.06, 0.81, 2.82], [3.24, 11.74, 12.31], [10.22, 9.95, 7.7], [7.52, 7.94, 10.32], [8.62, 4.65, 3.89]], "Pb": [[11.17, 11.45, 9.18], [8.3, 3.36, 5.79], [12.16, 0.72, 2.53], [9.48, 3.03, 2.35], [1.84, 8.73, 9.83], [4.7, 7.21, 3.9], [10.03, 12.34, 0.12], [12.64, 9.12, 6.98], [0.78, 5.5, 7.26], [1.67, 10.41, 3.21], [5.3, 9.54, 8.3], [3.15, 4.83, 9.75], [12.47, 6.05, 10.73], [8.97, 7.09, 5.67]]}}, "density": {"method": "The volume that VASP's r²SCAN+rVV10 gave after the learned potential's quench.", "known_error": "It was 4% from the measured density (root mean square) in 45 oxide glasses and dense films.", "g_per_cm3": 8.23}, "thermal_conductivity": {"method": "Calculated by the harmonic theory of Allen and Feldman, in r²SCAN+rVV10 without spin, by our plane-wave PAW DFT code. That relaxed the cell's atoms again at its volume, to 0.003 eV/Å, and found its force constants by perturbation theory, at 500 eV and Γ. They were interpolated to 4×4×4 wavevectors, with the long-ranged forces of the Born charges. A mode's diffusivity sums its couplings to the others by the heat flux, and we gave that sum's delta function a Gaussian's standard deviation of 0.63 meV, which is four spacings of the lower half of the modes. The modes have Bose–Einstein statistics, and the structure is frozen at every temperature. Anharmonicity, the long free paths of sound waves, any electrons' heat and a film's interfaces are left out.", "known_error": "It usually reads low, and it failed its check on films. For about 55 bulk oxide glasses at room temperature, it gave a median 0.8 of the measured value, and 0.65 to 1.1 for eight in ten. About a quarter of those were measured as diffusivities, which we multiplied by our own heat capacities. For 19 oxide and nitride films the median was 0.8 too, but that range was 0.5 to 1.6, and it predicted the changes between one laboratory's films no better than assuming none. In–Zn and In–Ga–Zn oxides read 0.45 to 0.75, and no oxide of Hf or Zr could be checked. Other temperatures are nearly unchecked, and the cold values can be much lower still, as Si₃N₄'s was at 100 K.", "cautions": ["Some of these results are doubtful; see the notes after them."], "at_300_k_w_per_m_k": 0.374, "along_x_y_and_z_at_300_k_w_per_m_k": [0.334, 0.409, 0.379], "by_temperature_w_per_m_k": {"100 K": 0.217, "150 K": 0.28, "200 K": 0.325, "250 K": 0.354, "300 K": 0.374, "400 K": 0.397, "500 K": 0.41, "600 K": 0.417}, "notes_on_the_results": {"cautions": ["In this cell, some interpolated modes away from Γ are imaginary, and are left out."]}}, "dielectric_response": {"method": "Perturbation theory in r²SCAN+rVV10 by our DFT code, on a shifted 2×2×2 mesh, with the ions' part from the harmonic modes at Γ. One soft mode can dominate that part in a cell.", "known_error": "These weren't themselves checked against measurements. In 356 oxide cells both constants were a median 2% above those of a method in VASP, whose static constant erred by about 25% against measured oxides. That one was 1.6 to 1.8 times too high for five of nine films with much La or Zr, and only 0.4 to 0.6 of the four highest measured constants, those of Nb₂O₅, SrTa₂O₆, LaLuO₃ and a bismuth borate.", "electronic_dielectric_constant": 5.11, "static_dielectric_constant": 56.5, "mean_born_charges_e": {"Bi": 3.72, "O": -2.54, "Pb": 2.75}}, "run_times": ["r²SCAN+rVV10 relaxation, perturbation theory with a field and Allen–Feldman sums in our DFT code (103 atoms): 2,631 s on 16 vCPUs (AMD EPYC)."]}